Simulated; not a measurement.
{"formula": "C15H10Cl2O", "space_group": "P-1", "property": "point defect", "of": {"defect": "H vacancy", "site": ["H", "2i", 0.3884, 0.8485, 0.2614]}, "method": {"name": "HSE06 supercell at one k-point, with the atoms held where r²SCAN+rVV10 left them after a search in PBEsol, and corrected for its size", "program": "VASP 6.6.1, with our DFT code for the band gap and the permittivities, and pydefect 0.10.1 for the correction"}, "notes": ["Only the nearest neighbours are listed, so longer bonds may be left out.", "The remaining notes are on the crystal's structure and ground state.", "In a crystal of molecules, the gap in r²SCAN+rVV10 was typically 35 to 45% narrower than by G₀W₀ in our tests."], "caution": "Some of these results are doubtful; see the notes after them.", "values": {"host_band_gap_eV": 2.96, "stable_charges": [1, 0], "further_charges_may_be_stable": true, "transition_levels": [{"charges": "+1/0", "above_valence_band_eV": 0.85, "below_conduction_band_eV": 2.11}]}, "structure": {"cell": {"a": 5.83, "b": 7.149, "c": 14.552, "alpha": 102, "beta": 95.1, "gamma": 93.11}, "sites": [["C", "2i", -0.0008, 0.206, 0.4623], ["C", "2i", 0.0163, 0.0714, 0.2918], ["C", "2i", 0.0684, 0.6373, 0.3773], ["C", "2i", 0.0838, 0.0309, 0.7951], ["C", "2i", 0.1025, 0.519, 0.2084], ["C", "2i", 0.114, 0.903, 0.6309], ["C", "2i", 0.152, 0.7069, 0.4679], ["C", "2i", 0.1977, 0.5436, 0.3025], ["C", "2i", 0.2217, 0.4368, 0.1338], ["C", "2i", 0.3099, 0.1116, 0.8071], ["C", "2i", 0.3416, 0.9827, 0.642], ["C", "2i", 0.4161, 0.477, 0.3202], ["C", "2i", 0.4365, 0.0878, 0.7297], ["C", "2i", 0.4381, 0.3744, 0.1539], ["C", "2i", 0.465, 0.6089, 0.7535], ["H", "2i", 0.0666, 0.4318, 0.8063], ["H", "2i", 0.1118, 0.3432, 0.6426], ["H", "2i", 0.1476, 0.4189, 0.0614], ["H", "2i", 0.1921, 0.134, 0.3009], ["H", "2i", 0.3332, 0.7016, 0.491], ["H", "2i", 0.2988, 0.664, 0.7401], ["H", "2i", 0.3849, 0.1904, 0.8759], ["H", "2i", 0.3884, 0.8485, 0.2614], ["H", "2i", 0.445, 0.9654, 0.583], ["H", "2i", 0.4928, 0.4909, 0.3922], ["O", "2i", 0.2112, 0.222, 0.4779], ["Cl", "2i", 0.0729, 0.9393, 0.1074], ["Cl", "2i", 0.4094, 0.7295, 0.9381]], "relaxed_in": "r²SCAN+rVV10", "starting_structure": "a measured one from the Crystallography Open Database"}, "ground_state": {"method": "r²SCAN+rVV10", "program": "our DFT code", "energy_above_hull_meV_per_atom": 218, "magnetic_order": "none"}, "notes_on_the_results": {"notes": ["Charges from +3 to −1 were calculated, in a supercell of 112 atoms whose images lie 9.0 Å apart. There, at one mean-value k-point, away from Γ, VASP relaxed eleven defect structures with PBEsol, and then, with r²SCAN+rVV10, the best at each charge that the defect held. A relaxation stops, often at its first step in the second functional, once it is predicted to gain under 4 meV more in the first or 8 meV in the second, and that gain is counted. One that runs out of steps may have up to 50 meV left. The size correction (after Kumagai and Oba) uses a static permittivity of 2.7 to 5.0 by axis. Of three sites it is on the one that is lowest at a charge of +1, by 0.72 and 1.64 eV in PBEsol. Its other charges were started only there, and on another site its levels may differ. Of the ten sites that H has, only three were calculated.", "VASP then ran HSE06 on three of the defect's structures and on the perfect cell, with the atoms held. Those are the states that were stable in r²SCAN or might become so, and the hybrid hasn't tested any other charge. The valence-band top is the perfect cell's highest level, moved by r²SCAN's step from its k-point to the true top, and the gap of 3.0 eV is HSE06's by our DFT code.", "As the Fermi level rises through the gap, the defect's charge seems to go from +1 to 0. (+1/0) lies 0.85 eV above the valence-band top and 2.11 eV below the conduction-band bottom. No negative state was found to be stable in the gap.", "Counting from the valence-band top, the study from r²SCAN+rVV10's energies, in the same gap, has (+1/0) at 0.79 eV.", "At a charge of +1, one C atom nearby moves 1.1 Å towards the site, and then has 4 C at 1.48 to 1.62 Å, while 8 other C atoms move 0.6 to 0.8 Å. At a charge of 0, with one unpaired electron and 66% of the atoms' spin on three C, one C atom nearby moves 1.2 Å towards the site, and then has 4 C at 1.51 to 1.58 Å, while 5 other C atoms move 0.6 to 0.9 Å.", "The study in r²SCAN has these doubts, which the hybrid hasn't tested. A separate search, for the crystal's doping limits, found this defect lower, with a formation energy at the valence-band top of 4.76 eV at a charge of −1, though perhaps on another site. So a stable charge or a level may be missing or wrong here.", "HSE06 often makes so wide a gap too narrow, by a few tenths of an eV or, in the widest, by over 2 eV, so levels may lie further from one edge or both than is given, and one just inside the true gap may be missed."], "on_the_method": {"known_error": "This sort of defect wasn't checked systematically, but donors' levels deeper than 0.1 eV were 0.3 eV from measured ones on average, and anion vacancies' 0.5 eV."}}, "run_times": {"this_property": ["Our DFT code, r²SCAN single point, 2 runs (56 atoms): 6 s (24 k-points) and 15 s (72 k-points) on 16 vCPUs (AMD EPYC).", "Our DFT code, r²SCAN single point with band energies, 3 runs (56 atoms): from 8 s (24 k-points, bands at 22 k-points) to 24 s (24 k-points, bands at 54 k-points) on 16 vCPUs, summing to 49 s.", "Our DFT code, HSE06 single point with band energies (56 atoms, 24 k-points, bands at 2 k-points): 7.2 min on 32 vCPUs (Intel Xeon).", "Our DFT code, r²SCAN DFPT Γ-point phonons, permittivity and Born charges with their ground state (56 atoms, 32 k-points, further k-points of its own for the field's response): 6.3 min on 16 vCPUs (Intel Xeon).", "pydefect, finite-size charge corrections, 12 runs: 2 to 5 s each on 4 vCPUs, summing to 34 s.", "Its runs, timed or not, include those on the perfect crystal, and the semilocal search for the defect's structures."]}}